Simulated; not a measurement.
{"formula": "Ba8As5Br", "space_group": "I-4", "property": "band gap", "method": {"name": "HSE06, without phonons or spin–orbit coupling, but for the values that name the coupling", "program": "dft", "known_error": "In our tests on 150 semiconductors to which it gave 1 to 4 eV, HSE06 missed the measured gap by 0.3 eV on average, and was up to about 1 eV too narrow in ionic ones."}, "notes": ["In our tests on 16 gaps under 4 eV, HSE06 with the coupling was 0.2 eV narrower than measured on average, and it can be 1 eV narrower in an ionic crystal."], "structure": {"cell": {"a": 9.96, "c": 9.918}, "sites": [["Ba", "8g", 0.0679, 0.3122, 0.9346], ["Ba", "8g", 0.0768, 0.1695, 0.3076], ["As", "2a", 0, 0, 0], ["As", "8g", 0.1305, 0.2461, 0.6229], ["Br", "2c", 0, 0.5, 0.25]], "relaxed_in": "r²SCAN+rVV10", "starting_structure": "a calculated one, made by putting other elements into a structure from the Materials Project or the Crystallography Open Database and relaxing it with the learned potential PET-OMat"}, "values": {"band_gap_eV": 1.66, "gap_type": "direct", "valence_top_at": "Γ", "conduction_bottom_at": "Γ", "least_direct_gap_eV": 1.66, "band_gap_with_spin_orbit_eV": 1.59}, "ground_state": {"method": "r²SCAN+rVV10", "program": "dft", "energy_above_hull_meV_per_atom": 0, "band_gap_eV": 1.34, "magnetic_order": "none"}, "notes_on_the_results": {"notes": ["The gap with spin–orbit coupling is HSE06's, less the 0.07 eV that the coupling takes from the gap in r²SCAN on this structure."]}, "run_times": {"this_property": ["HSE06 single point (14 atoms, 32 k-points): 24 s on 16 vCPUs (AMD EPYC).", "r²SCAN single point, 2 runs (14 atoms): 12 s (3×3×3 k-mesh) and 27 s (96 k-points) on 4 vCPUs.", "r²SCAN single point with band energies (14 atoms, 3×3×3 k-mesh, bands at 34 k-points): 13 s on 16 vCPUs (AMD EPYC).", "r²SCAN single point with band energies (14 atoms, 3×3×3 k-mesh, bands at 3 k-points): 13 s on 4 vCPUs (AMD EPYC).", "r²SCAN+SOC single point with band energies (14 atoms, 3×3×3 k-mesh, with a search for the band edges over many further k-points): 66 s on 16 vCPUs (AMD EPYC).", "Together these used 31 vCPU-minutes.", "Of these, the runs added for a study of the band edges with spin–orbit coupling (methods run: r²SCAN, r²SCAN+SOC) used 25 vCPU-minutes.", "A calculation may also rest on runs that weren't added for it."]}}